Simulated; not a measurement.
{"film": "amorphous InGaZnO₄ of low density (5.53 g/cm³)", "defect": "one N in place of an O", "series": "N atoms in place of O in amorphous InGaZnO₄ of low density (5.53 g/cm³), from site to site", "method": "Plane-wave PAW DFT in our DFT code, at the one k-point (¼, ¼, ¼) and at the film's own fixed lattice. r²SCAN found the structures, with the middle of a smooth cutoff at 330 eV in the searches and then at 540 eV. HSE06, DD-PBE0 and HISS are single points at those structures, at 510 eV. DD-PBE0 has 1/ε∞ = 0.292 of exact exchange, by the film's calculated ε∞, and HISS is a double range-separated hybrid. An even number of electrons was relaxed without spin, and then tested for a lower magnetic state in r²SCAN, but not in the hybrids. \"HSE06, relaxed\" is no single point, but has each structure converged again in HSE06. At each charge DFT relaxed starting structures about the site. Where a first round of those gave a form of the wanted sort, with an even number of electrons, a learned potential proposed more. The lowest form of that sort was taken, which needn't be the lowest in the cell. Where hops were searched, it then settled, step by step, into any lower minimum that it reaches with its charge kept, either over less than 0.2 eV or, if that minimum is no hop away, by a way no higher than its lowest hop. The film wasn't annealed about it. At −1 it's the ion N³⁻ at the chosen O's site, or within 2.5 Å of it. At 0 that N has one hole, and at +1 it's bonded to a neighbouring O, wherever the two then lie. A lone N with two holes, or one that is bonded to several O, wasn't searched. A single hole counts as trapped if two atoms have at least 0.45 of its spin in r²SCAN, by Hirshfeld's moments. r²SCAN tends to spread a hole, and to distort the film too little about it. It may find none where a hybrid would, and the hybrids' single points may bind one too weakly. That, or a missed form, would make the correlation energy U too low. A formation energy has the Fermi level at the same method's conduction edge, counts N from ½N₂ and O from ½O₂ at rest, and has Kumagai and Oba's correction for a charge's images. A level (q/q′) is the Fermi level at which those charges' lowest forms tie. Unless they say otherwise, levels are counted from the same method's conduction edge in the perfect cell, with its atoms at rest, so a positive one is in the band. The valence edge is that cell's highest filled level, and a level under it means that the holes would rather be in the band. Two charges' forms may lie at different places, and what is calculated from both then includes the energy of that move. The edges are from a 2×2×2 mesh through Γ. Electrons that spread over more than a quarter of the atoms are the band's, and give no value. Atoms' charges and spins, lengths and harmonic wavenumbers are r²SCAN's, the last with all but the defect's own atoms held. A free energy adds the ideal gases, those atoms' modes and an O₂'s spin states, less the chosen O's three modes for each O of the film that those atoms include or replace, and no other change in the film's vibrations or edges. To see whether the glass itself had relaxed, each of r²SCAN's forms was undone and relaxed, which can miss a gain. A form one hop away wasn't, and may include one. It's the end of a hop that was recorded, and others may end lower. In, Ga and Zn count as bonded to O, F or N within 2.65, 2.35 and 2.5 Å, and to Cl within 0.35 more. Two anions are bonded within 2.1 Å, or 2.3 with Cl. A metal's count of O leaves out an added O₂. Its bond to O is broken or made if it passes that length by 0.15 Å on both sides. Coordinates are in Å from the middle of the defect's anions, or from the O that has most of a lone hole, as are a form's distances to the chosen site and to other forms. The film's change leaves out any atom that is added or taken out, with its bonds.", "film's_making": "The film is modelled by 8 cubic, periodic and stoichiometric cells of 168 atoms, with no surface and no hydrogen of their own. A learned potential cooled each from a melt, at 10 K/ps from 1,900 to 700 K, in a swollen box that it then released, which left it less dense, with wider voids. r²SCAN relaxed the cells to zero pressure, though a cube keeps a shear stress of about 1 GPa, and aged them: it put a vacancy (neutral, and +2) or a proton at each O, or a hydride beside each metal atom, relaxed, undid that and relaxed again, and kept any form that was over 0.04 eV lower with no O–O or metal–metal bond. A wider search can still find lower ones. A sputtered or ALD film isn't made so, and its structure may differ.", "known_errors": "At 30 sites of ten such defects in three compositions, r²SCAN's search was repeated with up to twice the starts and other random shakes. Of their 55 forms, 51 kept their energy within 0.05 eV. The other four differed by 0.3 to 0.5 eV (20 to 35% of r²SCAN's mean gap), two each way, so a search can miss a lower form. In cells four times as large, relaxed again in r²SCAN at the lower cutoff and with no new search, 55 formation energies moved by 0.13 eV, and 39 levels by 0.12 (root mean squares; both about 9% of that gap). Those of charged added O, of two holes and of two trapped electrons moved by up to 0.5. At the same structures, 16 r²SCAN levels differed in VASP by 0.04 eV, and 47 formation energies by 0.08 (root mean squares; 3 and 6% of that gap). From each method's conduction edge, 27 two-electron levels of added O, and of N, F or Cl in an O's place, lay on average 0.60 eV higher in r²SCAN than in the RPA with G₀W₀'s edge, and 0.42 higher in HSE06 (20 and 14% of G₀W₀'s gap). DD-PBE0's and HISS's differed from the RPA's by 2 and 4% of it (root mean squares).", "lab_check": "No energy or level of this defect in an amorphous film was compared with a measurement, so those and their trends with composition are unchecked. In crystals, the enthalpies of making Zn₃N₂, GaN and InN from their metals' oxides and N₂, with O₂ given off, were compared with measured ones, at 298 K and with r²SCAN's harmonic modes. HSE06's were 8% too low (0.39 eV for each N; a root mean square), which misses our bar of 0.2 eV, DD-PBE0's 8%, r²SCAN's 6% and HISS's 3%. HSE06's changes between metals were off by 22% of the measured changes, within our bar of 50%. In crystalline ZnO, the (0/−1) level's depth under the conduction edge was compared with a measured optical threshold. HSE06's was 45% too shallow (0.95 eV), which misses our bar of 0.3 eV, r²SCAN's 72%, DD-PBE0's 30% and HISS's 27%, though a threshold can overstate a level's depth. There HSE06 puts most of the neutral form's hole on N, as is observed. The level's change between oxides is unchecked. HSE06's gap of amorphous InGaZnO₄ is 21% under measured ones, and DD-PBE0's and HISS's are 8 to 9% over.", "cell": {"atoms": "In24 Ga24 Zn24 O96", "side_Å": 13.19, "film's_density_g/cm³": 5.53}, "site": "cell 8, site 85 (In2Zn), an O that was chosen at random, apart from its cell's others", "that_O_in_the_perfect_film": {"its_metals_(and_how_many_O_each_has)": "Zn at 1.96 Å (4 O), In at 2.05 Å (6 O), In at 2.07 Å (6 O)", "Bader_charge_e": -1.26, "electron's_potential_energy_over_the_mean_at_O_eV": 0.57, "atoms_within_3.5_Å_of_it_xyz": "O 0.00 0.00 0.00; Zn 1.91 0.44 0.05; In -0.67 -1.93 -0.07; In -0.76 1.71 -0.90; O 1.37 2.31 -0.33; O 1.11 -2.61 0.98; O -0.13 1.10 -2.81; O -2.62 -1.53 0.91; O -2.17 -1.44 -1.91; O 2.71 0.19 1.85; O -2.06 2.50 1.05"}, "cell's_gap_eV": {"r²SCAN": 1.25, "HSE06": 2.37, "DD-PBE0": 3.49, "HISS": 3.29, "HSE06, relaxed": 2.42}, "calculated_static_permittivity_in_the_correction": 11.0, "charges": [{"charge": "+1", "starting_structures": "33, of which 1 shared their charge with a band, or had no bond to hold it", "it_is": "N bonded to an O", "bonds": ["O–N at 1.568 Å"], "its_anions": [{"atom": "O", "its_metals_(and_how_many_O_each_has)": "Zn at 1.95 Å (4 O), Zn at 1.99 Å (3 O)", "Bader_charge_e": -0.87}, {"atom": "N", "its_metals_(and_how_many_O_each_has)": "Zn at 2.01 Å (3 O), In at 2.09 Å (5 O), In at 2.14 Å (5 O)", "Bader_charge_e": -0.87}], "from_the_chosen_site_Å": 1.09, "film's_change": {"furthest_move": "O by 2.09 Å", "move_over_0.5_Å": "3 O, 1 Ga and 1 Zn", "bonds_broken": "2 Ga–O and 1 Zn–O", "bonds_made": "1 Ga–O and 1 Zn–O"}, "atoms_within_3.5_Å_xyz": "O 0.61 -0.20 -0.45; N -0.61 0.20 0.45; Zn 1.15 0.90 1.12; In -1.33 -1.74 0.71; Zn 0.97 0.47 -2.24; In -1.48 2.03 -0.26; O 0.67 2.62 0.40; O -0.87 1.42 -2.25; O 0.44 -2.36 1.85; O -0.80 -2.92 -0.97; O 2.09 0.41 2.66; O -3.00 -1.16 -1.26; Zn -2.28 0.13 -2.59", "its_own_atoms'_wavenumbers_cm⁻¹": [725, 696, 465, 392, 329, 240], "highest_filled_Kohn–Sham_level,_where_it's_over_the_valence_edge_and_lies_at_the_defect,_from_the_conduction_edge_eV": {"r²SCAN": -1.07, "HSE06": -2.07, "DD-PBE0": -3.15, "HISS": -2.91, "HSE06, relaxed": -2.01}, "formation_energy_eV": {"r²SCAN": 5.72, "HSE06": 5.93, "DD-PBE0": 6.44, "HISS": 6.58, "HSE06, relaxed": 5.94}, "of_which_the_images'_correction_in_r²SCAN_eV": 0.11, "to_add_for_a_free_energy_eV": {"against": "1 bar of N₂ and 0.2 bar of O₂", "100 °C": -0.06}}, {"charge": "0", "starting_structures": "7, of which 1 shared their charge with a band, or had no bond to hold it", "its_anions": [{"atom": "N", "its_metals_(and_how_many_O_each_has)": "Zn at 1.95 Å (3 O), In at 2.08 Å (3 O), In at 2.15 Å (5 O)", "Bader_charge_e": -1.08, "spin": 0.82}], "atoms_with_at_least_0.1_of_the_hole's_spin": [{"atom": "N", "its_metals_(and_how_many_O_each_has)": "Zn at 1.95 Å (3 O), In at 2.08 Å (3 O), In at 2.15 Å (5 O)", "Bader_charge_e": -1.08, "spin": 0.82, "is_the_defect's_own_atom": true}], "from_the_chosen_site_Å": 0.42, "film's_change": {"furthest_move": "Zn by 1.67 Å", "move_over_0.5_Å": "3 Zn and 1 O", "bonds_broken": "3 Zn–O", "bonds_made": "2 Zn–O"}, "atoms_within_3.5_Å_xyz": "N 0.00 0.00 0.00; Zn 1.27 -0.76 1.28; In -0.26 1.70 -1.16; In -0.66 -1.96 -0.57; O 1.12 -2.56 0.59; O -2.54 -1.51 0.58; O 1.89 2.36 -0.61; O 0.22 1.04 -3.10; O 2.87 0.30 1.57; O -1.75 0.45 2.75; O -2.02 -1.42 -2.29; O -1.99 2.60 0.83", "formation_energy_eV": {"r²SCAN": 4.37, "HSE06": 4.37, "DD-PBE0": 4.39, "HISS": 4.47, "HSE06, relaxed": 4.36}}, {"charge": "−1", "starting_structures": "32", "it_is": "a nitride ion", "its_anions": [{"atom": "N", "its_metals_(and_how_many_O_each_has)": "Zn at 2.00 Å (3 O), Zn at 2.00 Å (3 O), In at 2.10 Å (5 O), In at 2.12 Å (5 O)", "Bader_charge_e": -1.51}], "from_the_chosen_site_Å": 0.23, "film's_change": {"furthest_move": "Zn by 1.63 Å", "move_over_0.5_Å": "2 Zn", "bonds_broken": "2 Zn–O", "bonds_made": "1 Zn–O"}, "atoms_within_3.5_Å_xyz": "N 0.00 0.00 0.00; Zn 0.81 -0.84 1.62; Zn 1.89 0.60 -0.28; In -0.96 -1.83 -0.38; In -0.80 1.74 -0.92; O 1.32 2.48 -0.47; O 0.68 -2.70 0.98; O 2.44 0.32 1.72; O -0.25 1.20 -2.91; O -2.85 -1.43 0.76; O -2.40 -1.34 -2.09", "its_own_atoms'_wavenumbers_cm⁻¹": [656, 564, 331], "highest_filled_Kohn–Sham_level,_where_it's_over_the_valence_edge_and_lies_at_the_defect,_from_the_conduction_edge_eV": {"r²SCAN": -0.9, "HSE06": -1.8, "DD-PBE0": -2.86, "HISS": -2.56, "HSE06, relaxed": -1.84}, "formation_energy_eV": {"r²SCAN": 4.0, "HSE06": 3.78, "DD-PBE0": 3.36, "HISS": 3.64, "HSE06, relaxed": 3.75}, "of_which_the_images'_correction_in_r²SCAN_eV": 0.11, "to_add_for_a_free_energy_eV": {"against": "1 bar of N₂ and 0.2 bar of O₂", "100 °C": -0.05}}], "between_the_charges'_forms_in_r²SCAN_Å": {"+1 and 0": 1.5, "+1 and −1": 1.1, "0 and −1": 0.4}, "levels_from_the_conduction_edge_eV": {"(+1/−1)": {"r²SCAN": -0.86, "HSE06": -1.07, "DD-PBE0": -1.54, "HISS": -1.47, "HSE06, relaxed": -1.09}, "(+1/0)": {"r²SCAN": -1.35, "HSE06": -1.55, "DD-PBE0": -2.04, "HISS": -2.1, "HSE06, relaxed": -1.58}, "(0/−1)": {"r²SCAN": -0.37, "HSE06": -0.59, "DD-PBE0": -1.03, "HISS": -0.84, "HSE06, relaxed": -0.6}}, "those_levels_over_the_valence_edge_eV": {"(+1/−1)": {"r²SCAN": 0.38, "HSE06": 1.3, "DD-PBE0": 1.95, "HISS": 1.82, "HSE06, relaxed": 1.32}, "(+1/0)": {"r²SCAN": -0.11, "HSE06": 0.82, "DD-PBE0": 1.44, "HISS": 1.19, "HSE06, relaxed": 0.83}, "(0/−1)": {"r²SCAN": 0.88, "HSE06": 1.78, "DD-PBE0": 2.45, "HISS": 2.46, "HSE06, relaxed": 1.81}}, "correlation_energy_U,_the_second_electron's_level_less_the_first's_eV": {"r²SCAN": 0.98, "HSE06": 0.96, "DD-PBE0": 1.01, "HISS": 1.27, "HSE06, relaxed": 0.98}, "stablest_of_these_charges_at_the_conduction_edge,_before_any_hop": {"r²SCAN": "−1", "HSE06": "−1", "DD-PBE0": "−1", "HISS": "−1", "HSE06, relaxed": "−1"}, "those_methods_agree_on_it": true, "formation_energy_of_this_site's_bare_vacancy,_before_any_settling_elsewhere,_by_charge_eV": {"+2": {"r²SCAN": 3.9, "HSE06": 4.18, "DD-PBE0": 5.18, "HISS": 5.28, "HSE06, relaxed": 4.23}, "0": {"r²SCAN": 3.45, "HSE06": 3.21, "DD-PBE0": 3.3, "HISS": 3.64, "HSE06, relaxed": 3.21}}, "energy_of_filling_it_from_½N₂,_with_electrons_at_the_conduction_edge_eV": {"from charge 0 to −1": {"r²SCAN": 0.54, "HSE06": 0.57, "DD-PBE0": 0.06, "HISS": 0.0, "HSE06, relaxed": 0.54}, "from charge +2 to −1": {"r²SCAN": 0.1, "HSE06": -0.39, "DD-PBE0": -1.82, "HISS": -1.64, "HSE06, relaxed": -0.47}}, "repeats": [{"method": "r²SCAN in VASP 6.6.1, with its usual PAW potentials (In_d, Ga_d, Zn, O and N), at 600 eV and at the same k-point and structures. Where a filled level lies within 0.5 eV of the conduction edge, the lower of a singlet and a triplet is taken. A charged cell's PBEsol start warns of BRMIX, as it begins from neutral atoms. The gases, the alignment, the gap and the edge are VASP's own, the last two from a run at Γ alone.", "cell's_gap_eV": 1.2, "formation_energy_by_charge_eV": {"+1": 5.73, "−1": 3.98}, "level_(+1/−1)_from_the_conduction_edge_eV": -0.87}], "notes": ["At charge +1, the film doesn't go back once the defect is undone, but in r²SCAN stays 0.77 eV over where it began.", "In r²SCAN the level (+1/0) is under the valence edge, so that charge's holes would rather be in the band."], "note_on_the_runs": "A run of rough relaxations has up to four, with the time of all and the steps of the longest.", "run_times": ["rough r²SCAN relaxations of a search, in our DFT code, 47 runs (168 atoms): 93 to 2,965 s each on 4 vCPUs (AMD EPYC, Intel Xeon).", "relaxations with a learned potential, and not DFT, 2 runs (168 atoms): 7 to 8 s each on one shared H100.", "r²SCAN relaxation and single point, in our DFT code, 6 runs (168 atoms): 220 to 857 s each on 8 vCPUs (AMD EPYC, Intel Xeon).", "single points in HSE06, DD-PBE0, HISS, with the search for lower states, in our DFT code, 3 runs (168 atoms): 51 to 100 s each on one H100.", "HSE06 relaxation and single point, in our DFT code, 3 runs (168 atoms): 23 to 43 s each on one H100.", "r²SCAN force constants by finite differences, in our DFT code, 3 runs (168 atoms): 240 to 1,053 s each on 8 vCPUs (AMD EPYC, Intel Xeon).", "the molecule N₂ in each method, with its modes, in our DFT code (2 atoms): 175 s on 8 vCPUs (AMD EPYC).", "the molecule O₂ in each method, in our DFT code (2 atoms): 229 s on 8 vCPUs (AMD EPYC).", "rough r²SCAN relaxations of a search, in our DFT code (168 atoms): 42 s on 8 vCPUs (AMD EPYC).", "single points in HSE06, DD-PBE0, HISS, with the search for lower states, in our DFT code (168 atoms): 68 s on one H200.", "HSE06 relaxation and single point, in our DFT code (168 atoms): 33 s on one H200.", "single points in r²SCAN, HSE06, DD-PBE0, HISS, with the search for lower states, in our DFT code (168 atoms): 132 s on one H200.", "single points in HSE06, with the search for lower states, in our DFT code (168 atoms): 52 s on one H200."]}